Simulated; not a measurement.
{"material": "amorphous Si₆₈H₁₄O₁₀N₈ at 2.371 g/cm³", "family": "covalent amorphous films", "design": {"base": "Si", "second": "H", "second_percent": 14, "third": "N", "third_percent": 8, "fourth": "O", "fourth_percent": 10, "packing": 100}, "nominal_atomic_percent": {"H": 14.0, "N": 8.0, "O": 10.0, "Si": 68.0}, "method": "One cell of this glass, which learned potentials quenched from the melt and DFT then relaxed. One cell's values scatter about the glass's. Springs hindered gas molecules from forming while it was hot, and O from bonding to C or H. The density is an input. So fast a quench leaves far more dangling bonds than a real film has, and the composition may really crystallise or unmix. VASP then calculated the cells in r²SCAN+rVV10 at one k-point, without spin. A cell counts as relaxed if no force is over 0.15 eV/Å. A learned potential proposes how the ions follow a strain or a field, and directions in which it slides are pinned. That can leave one cell's modulus a fifth too high. The moduli are Voigt's averages, an upper bound. Neighbours are counted within 0.4 Å of the sum of their covalent radii but not across four-membered rings, and their means are over the atoms other than hydrogen. The mean bond length averages each kind of bond's median, and leaves out bonds to hydrogen. The formation energy is from the elements' crystals and molecules, whose runs had their own cutoff and k-meshes, with no correction. The electrons' responses are plain r²SCAN's. The spectrum is of independent electrons on a finer mesh, with the empty bands raised by HSE06's shift. The index is at 633 nm, from ε∞ in a finite field, with that spectrum's dispersion. A defect's absorption can pull a cell's index below √ε∞.", "check_against_measurements": {"summary": "Against measurements on deposited films, at their measured densities, this method's mean error, and its root-mean-square error in a change, were: Young's modulus 15% high and 31% (9 cases, and 4 with no value); index 31% high and 76% (10 cases, and 7 with no value); dielectric constant κ 4% low and 23% (13 cases, and 1 with no value). Over amorphous materials of all sorts, they were 1% high and 2% for 50 bond lengths, and 1% high and 13% for 53 coordination numbers. The index did no better than predicting no change. No formation energy or thermal conductivity was compared.", "properties": {"Young's modulus": {"bar": "missed, with an error in a change of 31%, against a bar of 22% and 143% for predicting no change", "least_change_taken_as_resolved": "37%"}, "dielectric constant κ": {"bar": "missed, with an error in a change of 23%, against a bar of 15% and 40% for predicting no change", "least_change_taken_as_resolved": "27%"}, "mean bond length": {"bar": "missed, with an error in a change of 2.7% among films, against a bar of 2% and 22% for predicting no change", "least_change_taken_as_resolved": "4%"}, "mean coordination number": {"bar": "missed, with an error in a change of 13% (15% among films), against a bar of 10% and 69% for predicting no change", "least_change_taken_as_resolved": "17%"}}, "failed": {"refractive index": "an error in a change of 76%, against a bar of 3.5% and 18% for predicting no change"}}, "atoms_in_the_cell": {"H": 15, "N": 9, "O": 11, "Si": 74}, "density_g_per_cm3": 2.371, "youngs_modulus_gpa": 97.649, "mean_coordination": 3.649, "mean_bond_length_angstrom": 2.154, "formation_energy_ev_per_atom": -0.314, "pressure_gpa": 2.696, "bulk_modulus_gpa": 67.516, "shear_modulus_gpa": 38.782, "failures": [], "structure_from_the_learned_potential": {"cubic_cell_side_angstrom": 11.882, "positions_angstrom": {"H": [[3.72, 4.184, 3.794], [3.299, 2.644, 0.506], [0.997, 1.626, 3.534], [3.846, 6.606, 8.746], [5.861, 5.695, 7.813], [1.169, 2.031, 0.975], [7.621, 3.906, 8.798], [5.0, 7.725, 7.122], [7.391, 7.418, 2.862], [8.241, 10.064, 1.724], [10.217, 2.661, 3.168], [3.163, 2.11, 3.953], [7.147, 5.106, 6.477], [4.074, 5.028, 5.999], [11.473, 0.793, 1.501]], "N": [[5.359, 0.878, 3.505], [2.637, 3.684, 8.011], [8.066, 5.226, 4.05], [9.505, 11.751, 2.897], [1.362, 1.101, 10.431], [5.361, 6.222, 4.052], [1.274, 5.333, 9.819], [1.728, 9.673, 3.093], [5.978, 3.524, 4.879]], "O": [[1.61, 6.153, 7.359], [11.837, 4.164, 7.703], [1.829, 3.057, 5.539], [11.07, 8.632, 2.926], [7.188, 9.383, 7.882], [7.768, 1.969, 3.802], [1.177, 1.458, 7.563], [7.108, 8.782, 5.352], [3.615, 1.485, 6.574], [6.543, 5.276, 1.828], [4.115, 10.295, 2.026]], "Si": [[6.769, 3.074, 11.686], [9.759, 5.49, 3.749], [6.379, 11.521, 2.729], [4.983, 1.725, 9.405], [10.161, 6.93, 0.492], [8.752, 2.316, 0.73], [2.288, 11.733, 11.344], [0.313, 7.953, 11.705], [11.817, 6.425, 10.045], [8.958, 0.842, 10.843], [11.038, 5.111, 1.763], [3.123, 10.635, 3.35], [0.191, 9.045, 7.133], [0.974, 2.99, 4.148], [4.55, 7.735, 3.603], [6.574, 0.338, 6.412], [9.986, 9.173, 5.601], [4.729, 4.727, 4.714], [11.732, 10.893, 5.541], [1.136, 10.373, 8.766], [10.785, 11.383, 1.779], [2.177, 4.315, 10.938], [1.802, 7.429, 6.384], [1.355, 4.812, 2.754], [10.228, 10.778, 11.431], [5.516, 4.973, 0.581], [5.011, 5.728, 9.023], [9.331, 2.761, 6.048], [9.91, 5.244, 10.735], [3.046, 5.136, 1.054], [0.871, 2.453, 11.46], [10.655, 3.466, 0.126], [3.446, 10.338, 8.279], [7.808, 10.38, 9.079], [10.313, 3.587, 7.969], [5.56, 1.095, 11.592], [8.452, 0.449, 7.945], [8.263, 1.012, 2.543], [3.81, 8.561, 6.85], [6.304, 1.85, 4.592], [9.82, 0.42, 6.054], [1.109, 6.621, 4.302], [7.12, 9.633, 0.848], [6.633, 10.35, 4.896], [6.367, 10.912, 10.908], [5.077, 8.95, 1.679], [7.994, 8.528, 6.72], [8.708, 5.072, 8.776], [10.288, 1.555, 9.106], [6.864, 6.088, 3.195], [8.034, 7.756, 11.643], [1.358, 4.815, 8.192], [10.587, 7.742, 8.476], [3.549, 1.215, 0.866], [0.573, 0.719, 8.9], [9.348, 9.004, 10.135], [2.322, 2.401, 6.926], [2.274, 7.991, 2.908], [7.539, 4.205, 5.368], [4.194, 8.227, 11.534], [3.664, 0.992, 3.158], [9.128, 6.557, 7.058], [10.646, 3.458, 4.361], [2.341, 7.314, 0.716], [10.81, 7.509, 4.17], [7.266, 2.193, 9.515], [3.808, 3.722, 9.336], [0.567, 10.163, 11.047], [4.501, 0.431, 7.526], [4.096, 10.299, 10.485], [5.919, 6.704, 10.949], [4.417, 9.62, 4.943], [0.06, 10.019, 3.243], [9.036, 10.963, 4.382]]}}, "structure_relaxed_by_dft": {"cubic_cell_side_angstrom": 11.882, "positions_angstrom": {"H": [[3.751, 4.164, 3.82], [3.272, 2.762, 0.438], [1.024, 1.63, 3.499], [3.905, 6.59, 8.664], [5.932, 5.64, 7.774], [1.178, 2.037, 0.982], [7.749, 3.789, 8.904], [5.001, 7.744, 7.054], [7.469, 7.531, 3.104], [8.251, 10.028, 1.748], [10.247, 2.655, 3.085], [3.135, 2.074, 4.029], [7.22, 5.055, 6.508], [4.105, 5.002, 6.06], [11.383, 0.815, 1.514]], "N": [[5.351, 1.021, 3.388], [2.658, 3.641, 8.004], [8.083, 5.181, 4.03], [9.39, 11.721, 2.861], [1.335, 1.114, 10.41], [5.374, 6.231, 4.123], [1.327, 5.336, 9.773], [1.712, 9.679, 3.081], [6.018, 3.509, 4.906]], "O": [[1.718, 6.133, 7.316], [11.878, 4.17, 7.653], [1.819, 3.035, 5.531], [11.094, 8.579, 2.882], [7.16, 9.216, 7.998], [7.803, 1.853, 3.922], [1.132, 1.457, 7.55], [6.993, 8.731, 5.507], [3.586, 1.425, 6.587], [6.558, 5.571, 1.829], [4.041, 10.224, 1.949]], "Si": [[6.693, 3.119, 0.091], [9.787, 5.45, 3.739], [6.211, 0.128, 2.114], [5.002, 1.723, 9.465], [10.129, 6.936, 0.486], [8.814, 2.477, 0.824], [2.27, 11.731, 11.331], [0.277, 7.954, 11.676], [11.866, 6.431, 9.998], [8.956, 1.017, 10.895], [11.093, 5.181, 1.733], [3.116, 10.649, 3.278], [0.227, 9.076, 7.13], [0.99, 2.99, 4.121], [4.506, 7.692, 3.607], [6.563, 0.314, 6.463], [9.863, 9.181, 5.507], [4.752, 4.71, 4.764], [11.664, 10.785, 5.52], [1.177, 10.362, 8.764], [10.72, 11.392, 1.798], [2.188, 4.322, 10.936], [1.818, 7.455, 6.38], [1.388, 4.85, 2.766], [10.175, 10.804, 11.438], [5.491, 5.096, 0.677], [5.057, 5.699, 8.971], [9.369, 2.667, 5.999], [9.983, 5.267, 10.729], [3.048, 5.182, 1.058], [0.881, 2.468, 11.459], [10.723, 3.512, 0.112], [3.492, 10.335, 8.311], [7.806, 10.282, 9.102], [10.378, 3.516, 7.892], [5.584, 1.027, 11.77], [8.545, 0.241, 7.88], [8.273, 1.106, 2.522], [3.832, 8.614, 6.799], [6.288, 1.824, 4.609], [9.732, 0.273, 5.927], [1.086, 6.635, 4.324], [7.084, 9.62, 0.93], [6.618, 10.299, 4.986], [6.4, 10.873, 10.928], [5.046, 8.889, 1.683], [7.982, 8.439, 6.79], [8.835, 4.986, 8.781], [10.234, 1.496, 9.044], [6.901, 6.183, 3.291], [8.0, 7.788, 11.659], [1.407, 4.808, 8.15], [10.624, 7.774, 8.447], [3.463, 1.323, 0.813], [0.553, 0.686, 8.883], [9.383, 8.977, 10.174], [2.307, 2.373, 6.919], [2.241, 7.983, 2.899], [7.592, 4.174, 5.376], [4.201, 8.212, 11.506], [3.627, 1.041, 3.124], [9.177, 6.51, 7.065], [10.659, 3.417, 4.318], [2.324, 7.365, 0.7], [10.779, 7.493, 4.157], [7.177, 2.325, 9.851], [3.819, 3.718, 9.34], [0.54, 10.174, 11.029], [4.504, 0.443, 7.581], [4.118, 10.31, 10.518], [5.925, 6.695, 10.897], [4.429, 9.656, 4.856], [0.034, 9.992, 3.227], [8.812, 10.854, 4.256]]}}, "run_times": ["melt and quenches on learned NEPs in LAMMPS, and an anneal on PET-MAD-S 1.6, 6 runs (109 to 110 atoms): 3,912 to 6,514 s each on 4 vCPUs (AMD EPYC).", "r²SCAN+rVV10 relaxation in VASP, 6 runs (109 to 110 atoms): 619 to 1,476 s each on 16 vCPUs (AMD EPYC, Intel Xeon).", "r²SCAN response to a field in VASP, 4 runs (109 to 110 atoms): 1,954 to 3,350 s each on 16 vCPUs (AMD EPYC).", "r²SCAN+rVV10 force constants in VASP, 4 runs (109 to 110 atoms): 647 to 1,004 s each on 16 vCPUs (AMD EPYC, Intel Xeon).", "r²SCAN+rVV10 elastic constants in VASP, 6 runs (109 to 110 atoms): 742 to 1,553 s each on 16 vCPUs (AMD EPYC, Intel Xeon).", "HSE06 levels in VASP, 4 runs (109 to 110 atoms): 91 to 141 s each on 16 vCPUs (AMD EPYC, Intel Xeon).", "r²SCAN optical spectrum in VASP, 4 runs (109 to 110 atoms): 656 to 737 s each on 16 vCPUs (AMD EPYC)."]}